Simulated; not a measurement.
{"formula": "CsLiCl2", "space_group": "P4/nmm", "property": "Raman spectrum", "method": {"name": "harmonic modes at Γ, from force constants by displacements in r²SCAN+rVV10, and Born charges and Raman tensors by perturbation theory in r²SCAN, with Placzek's formula for a powder's areas at 532 nm and 300 K, off resonance", "program": "The DFT code, with our own scripts for the modes, their symmetries and their areas", "known_error": "In our tests on 40 insulators, half of 110 measured Raman lines were met within 1.4%, and nine in ten within 7%; the line of largest area was the one that is measured strongest in 8 of 10 crystals (whose spectra we took from memory), and no efficiency was set against a measured one."}, "notes": ["Strongest means of largest area. Widths aren't calculated, and a narrow line may stand taller.", "Only a few kinds of bond are examined in naming a mode's motion, so it may also stretch others.", "The remaining notes are on the crystal's structure and ground state.", "The gap of a halide in r²SCAN+rVV10 is typically 25 to 35% too narrow, by our tests."], "values": {"lines_allowed_by_symmetry": 8, "strongest_line_cm-1": 135, "strongest_line_percent_of_area": 55, "strongest_line_efficiency_1e-9_per_cm_per_sr": 17, "total_efficiency_1e-9_per_cm_per_sr": 31, "lines": [{"frequency_cm-1": 34, "symmetry": "Eg", "area_percent_of_strongest": null, "kinetic_energy_and_motion": "Cs 82%, Cl 17%"}, {"frequency_cm-1": 66, "symmetry": "A1g", "area_percent_of_strongest": 15, "kinetic_energy_and_motion": "Cs 97%"}, {"frequency_cm-1": 88, "symmetry": "B1g", "area_percent_of_strongest": 25, "kinetic_energy_and_motion": "Cl 100%"}, {"frequency_cm-1": 122, "symmetry": "Eg", "area_percent_of_strongest": 10, "kinetic_energy_and_motion": "Cl 82%, Cs 18%"}, {"frequency_cm-1": 135, "symmetry": "A1g", "area_percent_of_strongest": 100, "kinetic_energy_and_motion": "Cl 90%"}, {"frequency_cm-1": 182, "symmetry": "Eg", "area_percent_of_strongest": 3, "kinetic_energy_and_motion": "Cl 70%, Li 30%"}, {"frequency_cm-1": 216, "symmetry": "Eg", "area_percent_of_strongest": 5, "kinetic_energy_and_motion": "Li 69%, Cl 30%; stretches Li–Cl"}, {"frequency_cm-1": 387, "symmetry": "A1g", "area_percent_of_strongest": 26, "kinetic_energy_and_motion": "Li 91%; stretches Li–Cl"}], "optical_modes_by_where_symmetry_allows_them": {"Raman": "3A1g + B1g + 4Eg", "infrared": "3A2u + 3Eu"}, "mean_electronic_permittivity": 2.58}, "structure": {"origin_choice": 2, "cell": {"a": 4.866, "c": 9.348}, "sites": [["Cs", "2c", 0.25, 0.25, 0.3018], ["Li", "2c", 0.25, 0.25, 0.919], ["Cl", "2a", 0.75, 0.25, 0], ["Cl", "2c", 0.25, 0.25, 0.6695]], "relaxed_in": "r²SCAN+rVV10", "starting_structure": "a calculated one from the Materials Project"}, "ground_state": {"method": "r²SCAN+rVV10", "program": "dft", "energy_above_hull_meV_per_atom": 3, "magnetic_order": "none"}, "notes_on_the_results": {"notes": ["Its lines under 50 cm⁻¹ aren't counted among the strongest, in the shares or in the efficiencies. They lie close to the laser's own line, and their areas go nearly as the inverse square of an unsure frequency. As calculated, and in percent of the strongest line above 50 cm⁻¹, the area is 89 at 34 cm⁻¹.", "In the vibration at 135 cm⁻¹, with the largest move of an atom taken as 0.1 Å, the first-order changes of length include +0.02 to +0.03 Å for Li–Cl (2.33 to 2.55 Å long, and changing most at 2.33) and −0.11 to +0.01 Å for Cs–Cl (3.44 to 3.73 Å long, and changing most at 3.44).", "For the three strongest lines above 50 cm⁻¹, the sites with at least 15% of the kinetic energy are: Cl2 (90%) in the A1g line at 135 cm⁻¹; Li (91%) in the A1g line at 387 cm⁻¹; Cl1 (100%) in the B1g line at 88 cm⁻¹. An element's sites are numbered in the structure's order.", "A separate calculation of its harmonic spectrum, by frozen waves, found no imaginary mode at its own wavevectors."]}, "run_times": {"this_property": ["r²SCAN+rVV10 finite-difference Γ-point phonons with their ground state (8 atoms, 75 k-points): 36 s on 16 vCPUs (Intel Xeon).", "r²SCAN DFPT permittivity and Born charges with their ground state (8 atoms, 75 k-points, further k-points of its own for the field's response): 8 s on 16 vCPUs (AMD EPYC).", "r²SCAN DFPT Raman tensors and χ⁽²⁾ with their ground state (8 atoms, 32 k-points, 108-point k-mesh for the density and further k-points of its own for the field's response): 37 s on 16 vCPUs (Intel Xeon).", "Together these used 22 vCPU-minutes."]}}